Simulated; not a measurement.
{"formula": "Fr2NaLuBr6", "space_group": "Fm-3m", "property": "relaxed structure and formation energy", "method": {"name": "r²SCAN+rVV10", "program": "dft", "known_error": "On compounds with a large volume per atom in our tests, it missed measured formation enthalpies by 0.06 eV per atom and volumes by 1.7% on average."}, "notes": ["A learned potential took the relaxation's first steps, and DFT finished it. No distortion of lower symmetry was looked for, except any that an order of spins or orbitals brings, so the crystal may be unstable against one.", "The values with spin–orbit coupling rest on a further run, with no atom moved. All the others leave it out.", "The hull is built from a list of measured and predicted phases of these elements, in the same method. Most of those were relaxed by a learned potential and then loosely by DFT, which in a few left the potential's cell as it was.", "Our list of phases has no other structure of this formula, so none was compared.", "Nearly all the compounds of Fr from which the hull is built are copies of like elements' compounds, so a missing competing phase is likelier than usual.", "Francium has no stable isotope, so this crystal is radioactive.", "The gap of a halide in r²SCAN+rVV10 is typically 25 to 35% too narrow, by our tests.", "With spin–orbit coupling a gap in r²SCAN+rVV10 is usually too narrow, so it needn't be nearer the real one than the gap without."], "values": {"formation_energy_eV_per_atom": -2.064, "energy_above_hull_meV_per_atom": 0, "band_gap_eV": 5.04, "gap_is_direct": true, "least_direct_gap_eV": 5.04, "density_g_per_cm3": 5.35, "volume_Å3_per_atom": 34.87, "magnetic_order": "none", "formation_energy_with_spin_orbit_eV_per_atom": -2.06, "band_gap_with_spin_orbit_eV": 4.89, "least_direct_gap_with_spin_orbit_eV": 4.89, "dimensions_of_bonding": 3, "is_polar": false, "nearest_neighbours_Å": {"Lu–Br": 2.72, "Na–Br": 2.86, "Fr–Br": 3.95}, "neighbours": {"Fr": "12 Br at 3.95 Å [FrBr₁₂ cuboctahedron]", "Na": "6 Br at 2.86 Å [NaBr₆ octahedron]", "Lu": "6 Br at 2.72 Å [LuBr₆ octahedron]", "Br": "1 Lu at 2.72 Å, 1 Na at 2.86 Å and 4 Fr at 3.95 Å"}, "lowest_mixture_of_other_formulas": [{"formula": "Fr3Lu2Br9", "space_group": "R-3c", "share_of_atoms": 0.467, "formation_energy_eV_per_atom": -2.116, "structure_is_by_analogy": true}, {"formula": "Fr3LuBr6", "space_group": "C2/c", "share_of_atoms": 0.333, "formation_energy_eV_per_atom": -2.084, "structure_is_by_analogy": true}, {"formula": "NaBr", "space_group": "Fm-3m", "share_of_atoms": 0.2, "formation_energy_eV_per_atom": -1.8, "structure_is_from": "the Materials Project"}], "energy_above_that_mixture_meV_per_atom": -22}, "structure": {"cell": {"a": 11.173}, "sites": [["Fr", "8c", 0.25, 0.25, 0.25], ["Na", "4a", 0, 0, 0], ["Lu", "4b", 0.5, 0.5, 0.5], ["Br", "24e", 0.2563, 0, 0]], "relaxed_in": "r²SCAN+rVV10", "before_relaxation": {"source": "a guess, made by putting other elements into another crystal's structure, with its cell estimated from like compounds, by learned potentials and a fit to DFT's volumes", "space_group": "Fm-3m", "cell": {"a": 11.342}, "sites": [["Fr", "8c", 0.25, 0.25, 0.25], ["Na", "4a", 0, 0, 0], ["Lu", "4b", 0.5, 0.5, 0.5], ["Br", "24e", 0.2568, 0, 0]]}}, "notes_on_the_results": {"notes": ["Through its 6 Br, Na shares corners with 6 Lu. Through its 6 Br, Lu shares corners with 6 Na. That count leaves out Fr.", "The formation energy is relative to bcc Fr (a calculated form, as the solid has never been made), bcc Na, hcp Lu (ferromagnetic in r²SCAN+rVV10, unlike the real metal; the moments lower that metal by about 25 meV per Lu atom) and solid Br₂.", "The relaxed crystal is itself among the listed phases, one built by analogy with a form of Cs₂NaYBr₆.", "No moments survive from a start with parallel spins.", "The band gap is direct, at Γ."]}, "run_times": {"relaxation_and_ground_state": ["The learned potential PET-MAD, first guess at the structure, which DFT may not use (10 atoms): 12 s on 4 vCPUs (Intel Xeon).", "r²SCAN+rVV10 single point, 3 runs (10 atoms): from 22 s (16 k-points) to 28 s (3×3×3 k-mesh, spin-polarised) on 4 vCPUs (Intel Xeon), summing to 74 s.", "r²SCAN+rVV10 relaxation (10 atoms, 3×3×3 k-mesh, 6 steps): 2.0 min on 4 vCPUs (Intel Xeon).", "r²SCAN+rVV10 single point with band energies, 2 runs (10 atoms, 3×3×3 k-mesh): 26 s (bands at 2 k-points) and 31 s (bands at 20 k-points) on 4 vCPUs (Intel Xeon).", "r²SCAN+rVV10+SOC single point with band energies, 2 runs (10 atoms, 16 k-points): 41 s (bands at 7 k-points) and 87 s (with a search for the band edges over many further k-points) on 16 vCPUs (Intel Xeon).", "Together these used 52 vCPU-minutes."]}}